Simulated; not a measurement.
{"defect": "Ga in place of As (an antisite)", "place": "5.0 Å into the In₀.₅Ga₀.₅As from interface 1, the upper cation-terminated (001) face of In₀.₅Ga₀.₅As under Al₂O₃", "stack": "Al₂O₃ on cation-terminated In₀.₅Ga₀.₅As(001)", "series": ["Ga on the As site of In₀.₅Ga₀.₅As in a stack of Al₂O₃ on cation-terminated In₀.₅Ga₀.₅As(001), by its depth at interface 1, the upper cation-terminated (001) face of In₀.₅Ga₀.₅As under Al₂O₃"], "model": "The clean cell has 262 atoms and is 11.8 × 11.7 Å in the plane. It repeats 19 Å of In₀.₅Ga₀.₅As and 13 Å of amorphous Al₂O₃, with no vacuum. The cell is a periodic stack of 19 Å of In₀.₅Ga₀.₅As(001), at its own r²SCAN lattice in the plane, and 13 Å of amorphous Al₂O₃, of about 3.2 g/cm³. The alloy is ordered, with In and Ga in alternate planes that are normal to the interface. The channel's two faces have 19 In–O, 14 Ga–O and 2 Ga–H bonds. The film has just enough oxygen to close every shell. The learned potentials NEP89 and PET-MAD melted the film and cooled it over about 140 ps, with restraints that kept the faces' chosen bonds, the layers and a small dipole, and kept it from crystallising. It was chosen from several such quenches for a clean gap and a weak field in the channel, in r²SCAN. r²SCAN made and undid 12 defects in it, to let it settle, and relaxed its atoms and its period. A real interface has many local structures, and this is only one model. The disorder of so small a cell leaves a built-in field of about 0.5 V/nm in the film, in HSE06, which shifts its levels with depth.", "method": "Plane-wave PAW DFT in our DFT code, with waves that fade out about a cutoff of 510 eV and end at 561, the one k-point (¼, ¼, ¼) and 0.01 eV of Gaussian smearing. The meta-GGA r²SCAN and the screened hybrid HSE06 each relaxed all the atoms, at a fixed lattice. The learned potential PET-MAD, which knows no charge, relaxed 46 starts near this site and proposed 10 forms. Rough neutral single points, and then the relaxed states' orbitals, suggested which charges could be stable with the Fermi level between about -0.3 and 1.1 eV on HSE06's scale below. No charge past ±4 was tried, nor past ±2 in a cell that differs from the clean one only by an O atom or an added H. r²SCAN relaxed the likeliest forms, and some that were built by rule, with the charge +4, +3, +2, +1, 0, −1 or −2. In each charge that it held, it also relaxed any new form among the lowest two that another learned potential found from those forms and 32 or more distortions. That search had two rounds, whose starts and forms are counted together, repeats included. The second had more and other distortions, and handed up to twice as many forms to r²SCAN. HSE06 relaxed the lowest of them and further starts, with the charge +1, 0, −1 or −2. Each charge's lowest state was then solved again, in every functional, with a free spin and a search for lower electronic states. A charge counts only if it stays at the defect. Its periodic images are removed by this study's own solution of Komsa and Pasquarello's model, with a Gaussian charge and a fitted dipole between layers of calculated permittivity, lined up at the far atoms. As a check, HSE06 relaxed each state again in a cell of twice the area, without that search. A layer's band edges are calculated apart, in the same functional on a k-mesh, and lined up by the potential at its inner atoms. They are the bulk material's, and lack a thin layer's confinement, though a monolayer's are those of the lone sheet. A crystal's have r²SCAN's shift from spin–orbit coupling, which nothing else has, and a glass's lie in the tails of its bands. No energy has vibrations or temperature.", "known_errors": "Against 10 measured levels of dangling bonds at Si and SiC under SiO₂, HSE06 was 0.58 eV off on average (28% of the gap). That failed our check, as it did no better between like cases than predicting no change. On Si its +1/0 levels were on average 0.31 eV too low (28%), and its 0/−1 levels 0.13 eV too high (12%). On SiC those of a C adatom over a second-layer C, which may not be the measured centre, were 2.01 eV too high (62%). Against 46 measured levels of main-group defects in bulk crystals, placed in the middle of such stacks' channels, HSE06 gave a value for 43, and was 0.13 eV off on average (7% of the gap). That missed our marks, but beat predicting no change between like cases. Against 24 measured levels of transition metals placed likewise, HSE06 was 0.18 eV off on average (13% of the gap). That passed our check. Against 9 measured levels in insulators, which are less surely assigned, HSE06 gave a value for 7, and was 0.54 eV off on average (8% of the insulator's calculated gap), mostly too low. That missed our marks, but beat predicting no change between like cases. Against 36 measured valence offsets at insulators, HSE06 was 0.73 eV off on average (36% of their size), mostly too low. That missed our marks, but beat predicting no change between like cases. HSE06's isotropic hyperfine couplings were a median of 22% from 9 measured ones. That missed our marks, but beat predicting no change between like cases. This stack's HSE06 barrier for holes from In₀.₅Ga₀.₅As into amorphous Al₂O₃, as a mean over its interfaces, is 0.50 eV (19%) under one laboratory's measurement. This stack's HSE06 barrier for electrons from the valence edge of In₀.₅Ga₀.₅As into amorphous Al₂O₃, as a mean over its interfaces, is 0.08 eV (2%) under the median of 2 laboratories' measurements. A 4×4 k-mesh moved r²SCAN's formation energies of seven defects by up to 0.03 eV (about 1%) in a stack on Si that is 12 Å wide, and a Si vacancy's by 0.18 eV (about 5%) in one of 11 Å. The search for forms had one round unless the method says two, and it can miss a lower one, above all in a glass. After one round, a harder search put some charge over 0.1 eV lower in r²SCAN in 18 of 70 random defects, by 0.55 eV on average (19% of those formation energies) and up to 1.3. After two, a third round did so in 8 of 50 others, by 0.47 eV on average (23% of those formation energies) and up to 1.0. A state with fewer than two unpaired electrons had our DFT code's light search for lower electronic states, and its standard one lowered none of 180 such states. In 139 defects, VASP's r²SCAN levels on the same structures differed by 0.02 eV on average (0.8% of the first layer's HSE06 gap).", "notes": ["At a level outside the gap of In₀.₅Ga₀.₅As, one of the two charges would in time give its carrier to those bands. It stays at the defect here, since this thin cell's gap is wider or its own atoms hold it."], "conventions": "Edges, levels and orbitals count from each functional's own valence edge of In₀.₅Ga₀.₅As, where that layer comes nearest to the defect. A formation energy has the Fermi level there, and exchanges atoms with α-Ga and grey As. A solid element has its r²SCAN structure, with rVV10 for As, a dense k-mesh, and no spin unless it's Cr, Mn, Fe, Co or Ni. A hybrid's energy for a metal is a doubtful zero, as the program often warned there of an unstable state, and its search lowered Co and Ni by 0.1 to 0.3 eV an atom. Atoms keep their numbers in the clean stack. The near atoms' places count from the defect's centre, with z across the layers. Each is at its periodic image nearest that, so a bond may cross the cell's edge. An IAO charge is an atom's charge in our DFT code's intrinsic atomic orbitals. A distortion includes any shift of whole layers against each other, which so small a cell can exaggerate.", "the_site_in_the_clean_stack_in_HSE06": {"atoms": [{"atom": "As75", "bonds_angstrom": ["Ga 2.485", "Ga 2.500", "In 2.623", "In 2.649"], "bond_angles_degrees": [103.0, 106.7, 107.1, 110.9, 113.2, 115.0], "iao_charge": -0.18}]}, "band_edges_eV": {"HSE06": {"In₀.₅Ga₀.₅As": {"valence": 0.0, "conduction": 0.52}, "amorphous Al₂O₃": {"valence": -2.39, "conduction": 3.05}}, "HISS": {"In₀.₅Ga₀.₅As": {"valence": 0.0, "conduction": 0.84}, "amorphous Al₂O₃": {"valence": -2.9, "conduction": 3.61}}, "TASK": {"In₀.₅Ga₀.₅As": {"valence": 0.0, "conduction": 0.83}, "amorphous Al₂O₃": {"valence": -1.93, "conduction": 4.19}}, "r²SCAN": {"In₀.₅Ga₀.₅As": {"valence": 0.0, "conduction": 0.19}, "amorphous Al₂O₃": {"valence": -1.77, "conduction": 2.6}}, "G₀W₀ from HSE06, in the bulk crystal, on HSE06's scale, with no like correction to the defect's levels": {"known_error": "G₀W₀'s edges aren't shown to be better than the hybrids'. It has no vertex terms or vibrations, its gap of Si is 1.41 eV, or 26% over the 1.12 measured at room temperature, and a start from r²SCAN made seven crystals' gaps 6 to 15% narrower.", "In₀.₅Ga₀.₅As": {"valence": -0.53, "conduction": 0.14}}}, "lowest held charges as the Fermi level rises through the gap of In₀.₅Ga₀.₅As": {"HSE06": ["0", "−1"], "HISS": ["0", "−1"], "TASK": ["0", "−1", "−2"], "r²SCAN": ["0"]}, "charge_transition_levels": [{"charges": "0/−1", "eV": {"HSE06": 0.43, "HISS": 0.51, "TASK": 0.32, "r²SCAN": 0.21}, "against In₀.₅Ga₀.₅As": {"in the gap": ["HSE06", "HISS", "TASK"], "over the conduction edge": ["r²SCAN"]}, "in_HSE06": {"both_charges_can_be_the_lowest": true, "mass_weighted_distortion_angstrom_root_u": 4.8, "from the edges of In₀.₅Ga₀.₅As, eV": {"over_valence": 0.43, "under_conduction": 0.09}, "from the edges of amorphous Al₂O₃, eV": {"over_valence": 2.82, "under_conduction": 2.62}, "at the fixed atoms of charge 0": {"vertical_level_eV": 0.71, "relaxation_energy_eV": 0.29}, "at the fixed atoms of charge −1": {"vertical_level_eV": 0.18, "relaxation_energy_eV": 0.25}, "eV in a cell of twice the area": 0.4}}, {"charges": "−1/−2", "eV": {"HSE06": 0.76, "HISS": 0.91, "TASK": 0.73, "r²SCAN": 0.57}, "against In₀.₅Ga₀.₅As": {"over the conduction edge": ["HSE06", "HISS", "r²SCAN"], "in the gap": ["TASK"]}, "in_HSE06": {"both_charges_can_be_the_lowest": true, "mass_weighted_distortion_angstrom_root_u": 4.3, "from the edges of In₀.₅Ga₀.₅As, eV": {"over_valence": 0.76, "under_conduction": -0.24}, "from the edges of amorphous Al₂O₃, eV": {"over_valence": 3.15, "under_conduction": 2.29}, "at the fixed atoms of charge −1": {"vertical_level_eV": 1.02, "relaxation_energy_eV": 0.26}, "at the fixed atoms of charge −2": {"vertical_level_eV": 0.51, "relaxation_energy_eV": 0.25}, "eV in a cell of twice the area": 0.75}}], "U = E(q+1) + E(q−1) − 2E(q), in eV, by q": {"0": {"r²SCAN": 0.94}, "−1": {"HSE06": 0.33, "HISS": 0.4, "TASK": 0.41, "r²SCAN": 0.36}}, "charge_states": [{"charge": "0", "formation_energy_eV": {"HSE06": 2.2, "HISS": 2.43, "r²SCAN": 2.05}, "in_HSE06": {"net_spin_moment_mu_B": 0, "atoms": [{"atom": "Ga263", "bonds_angstrom": {"Ga68": 2.425, "Ga84": 2.438, "In67": 2.71, "In83": 2.901}, "bond_angles_degrees": [79.9, 106.1, 107.9, 111.0, 115.4, 126.7], "iao_charge": -0.15}], "new_bonds_angstrom": {"In67–Ga263": 2.71, "Ga68–Ga263": 2.42, "In83–Ga263": 2.9, "Ga84–Ga263": 2.44}, "largest_move_of_a_host_atom_angstrom": {"within 5 Å": 0.37, "beyond": 0.19}, "localised_orbitals": [{"eV": 0.67, "spin": "both", "filling": 0.0, "share_on_the_near_atoms": 0.66, "largest_shares": {"Ga263": 0.21, "In83": 0.14, "In67": 0.07, "As57": 0.07}}], "included_correction_for_periodic_images_eV": 0.0, "near_atoms_angstrom": {"Ga263": [0.0, 0.0, 0.0], "Ga68": [1.06, 1.46, -1.62], "Ga84": [1.12, -1.51, 1.55], "In67": [-2.08, -1.24, -1.22], "In83": [-2.22, 1.16, 1.46], "As76": [2.46, 2.88, -0.18], "As74": [2.46, -2.99, 0.05], "As91": [-0.42, 2.87, 2.57], "As60": [2.51, -0.02, -2.96], "As57": [-0.35, -2.75, -2.75], "As92": [2.6, -0.1, 2.96], "Ga100": [0.92, 1.35, 3.91], "As59": [-0.3, 2.98, -3.0], "As89": [-0.17, -3.0, 3.03], "In87": [3.99, 1.48, 1.39], "As80": [-3.52, 2.84, -0.06], "In71": [4.05, -1.49, -1.41]}}, "change of HSE06's formation energy in a cell of twice the area, eV": 0.05, "higher_forms_without_the_electronic_search": {"r²SCAN": [{"eV_higher": 0.75, "net_spin_moment_mu_B": 0, "new_bonds_angstrom": {"In67–Ga263": 2.56, "In83–Ga263": 2.55, "Ga84–Ga263": 2.38}}]}}, {"charge": "−1", "formation_energy_eV": {"HSE06": 2.63, "HISS": 2.94, "r²SCAN": 2.26}, "in_HSE06": {"net_spin_moment_mu_B": 1, "atoms": [{"atom": "Ga263", "bonds_angstrom": {"Ga68": 2.416, "Ga84": 2.422, "In67": 2.613, "In83": 2.697}, "bond_angles_degrees": [91.1, 107.3, 108.8, 109.5, 116.4, 119.8], "iao_charge": -0.32}], "new_bonds_angstrom": {"In67–Ga263": 2.61, "Ga68–Ga263": 2.42, "In83–Ga263": 2.7, "Ga84–Ga263": 2.42}, "largest_move_of_a_host_atom_angstrom": {"within 5 Å": 0.2, "beyond": 0.07}, "hirshfeld_spins": {"Ga263": 0.24, "In83": 0.18, "In67": 0.09, "As57": 0.07}, "hyperfine_couplings_MHz": [{"atom": "In83", "isotope": "In-115", "isotropic": 947.0, "principal_values": [862.4, 868.1, 1110.4]}, {"atom": "In67", "isotope": "In-115", "isotropic": 636.0, "principal_values": [596.4, 606.8, 704.9]}, {"atom": "In97", "isotope": "In-115", "isotropic": 454.2, "principal_values": [440.9, 442.0, 479.5]}, {"atom": "As91", "isotope": "As-75", "isotropic": 160.8, "principal_values": [140.9, 149.0, 192.5]}], "localised_orbitals": [{"eV": 0.07, "spin": "down", "filling": 1.0, "share_on_the_near_atoms": 0.62, "largest_shares": {"Ga263": 0.15, "In67": 0.09, "Ga84": 0.08, "As74": 0.05}}, {"eV": 0.23, "spin": "up", "filling": 1.0, "share_on_the_near_atoms": 0.66, "largest_shares": {"Ga263": 0.19, "In83": 0.12, "As57": 0.07, "In67": 0.06}}, {"eV": 0.97, "spin": "down", "filling": 0.0, "share_on_the_near_atoms": 0.69, "largest_shares": {"Ga263": 0.21, "In83": 0.16, "In67": 0.08, "As57": 0.06}}], "included_correction_for_periodic_images_eV": 0.04, "near_atoms_angstrom": {"Ga263": [-0.18, 0.0, 0.04], "Ga68": [1.0, 1.39, -1.55], "Ga84": [1.07, -1.5, 1.47], "In67": [-1.97, -1.35, -1.29], "In83": [-2.1, 1.21, 1.5], "As76": [2.43, 2.86, -0.17], "As60": [2.47, -0.05, -2.95], "As74": [2.44, -3.01, 0.03], "As92": [2.56, -0.12, 2.93], "As91": [-0.42, 2.96, 2.66], "As57": [-0.36, -2.87, -2.85], "As59": [-0.3, 2.94, -2.99], "Ga100": [0.91, 1.37, 3.9], "As89": [-0.17, -2.99, 3.01], "In87": [3.98, 1.47, 1.39], "As80": [-3.52, 2.82, -0.02], "In71": [4.04, -1.51, -1.41]}}, "change of HSE06's formation energy in a cell of twice the area, eV": 0.02}, {"charge": "−2", "formation_energy_eV": {"HSE06": 3.39, "HISS": 3.85, "r²SCAN": 2.83}, "in_HSE06": {"net_spin_moment_mu_B": 0, "atoms": [{"atom": "Ga263", "bonds_angstrom": {"Ga84": 2.394, "Ga68": 2.405, "In83": 2.545, "In67": 2.554}, "bond_angles_degrees": [99.3, 104.9, 104.9, 112.8, 115.5, 116.9], "iao_charge": -0.46}], "new_bonds_angstrom": {"In67–Ga263": 2.55, "Ga68–Ga263": 2.4, "In83–Ga263": 2.55, "Ga84–Ga263": 2.39}, "largest_move_of_a_host_atom_angstrom": {"within 5 Å": 0.15, "beyond": 0.08}, "localised_orbitals": [{"eV": 0.35, "spin": "both", "filling": 1.0, "share_on_the_near_atoms": 0.67, "largest_shares": {"Ga263": 0.17, "In67": 0.1, "Ga84": 0.09, "As64": 0.05}}, {"eV": 0.58, "spin": "both", "filling": 1.0, "share_on_the_near_atoms": 0.69, "largest_shares": {"Ga263": 0.2, "In83": 0.14, "In67": 0.08, "As57": 0.07}}], "included_correction_for_periodic_images_eV": 0.17, "near_atoms_angstrom": {"Ga263": [-0.27, 0.02, 0.09], "Ga68": [0.96, 1.33, -1.51], "Ga84": [1.04, -1.53, 1.36], "In67": [-1.83, -1.44, -1.32], "In83": [-2.0, 1.24, 1.5], "As76": [2.41, 2.83, -0.16], "As60": [2.46, -0.08, -2.94], "As92": [2.51, -0.14, 2.9], "As74": [2.46, -3.06, -0.01], "As91": [-0.43, 3.02, 2.72], "As59": [-0.3, 2.91, -2.98], "As57": [-0.34, -2.97, -2.92], "Ga100": [0.88, 1.37, 3.9], "As89": [-0.16, -3.01, 2.96], "In87": [3.96, 1.45, 1.41], "As80": [-3.53, 2.81, 0.03], "In71": [4.04, -1.54, -1.42]}}, "change of HSE06's formation energy in a cell of twice the area, eV": 0.01}], "HSE06's levels beyond that range, without the electronic search, eV": {"+1/0": -0.51}, "charges_tried_and_not_held": {"r²SCAN": {"+4": "a hole lay in the stack's own filled states, wholly or in part", "+3": "a hole lay in the stack's own filled states, wholly or in part", "+2": "a hole lay in the stack's own filled states, wholly or in part"}}, "agreement_of_the_functionals": {"formation_energies_of_one_sign": "3 of 3"}, "run_times": ["r²SCAN relaxation in our DFT code, 31 runs (262 atoms): 131 to 3,097 s each on 16 vCPUs (AMD EPYC, AMD EPYC 9755, AMD EPYC 9R45, Intel Xeon, Intel Xeon 6975P-C, Intel Xeon Platinum 8259CL).", "search of the defect's forms with the learned potential PET-MAD, 2 runs (262 atoms): 107 to 244 s each on 16 vCPUs (AMD EPYC, Intel Xeon).", "r²SCAN single point with a search for lower states in our DFT code, 5 runs (262 atoms): 114 to 372 s each on 32 vCPUs (AMD EPYC, AMD EPYC 9755).", "r²SCAN rough single points on the proposed forms in our DFT code, 4 runs (262 atoms): 55 to 245 s each on 16 vCPUs (Intel Xeon, Intel Xeon 6975P-C).", "relaxations with a learned potential, and not DFT, 8 runs (262 atoms): 5 to 11 s each on one shared H100.", "HSE06 relaxation in our DFT code, 5 runs (262 atoms): 270 to 919 s each on 32 vCPUs (AMD EPYC).", "HSE06 single point with a search for lower states in our DFT code (262 atoms): 55 s on one H200.", "HSE06 single point with a search for lower states in our DFT code, 7 runs (262 atoms): 54 to 77 s each on one H100.", "HISS single point with a search for lower states in our DFT code, 4 runs (262 atoms): 69 to 75 s each on one H100.", "TASK single point with a search for lower states in our DFT code, 4 runs (262 atoms): 125 to 271 s each on 32 vCPUs (AMD EPYC).", "HSE06 relaxation in our DFT code (524 atoms): 81 s on one H200.", "HSE06 relaxation in our DFT code, 3 runs (524 atoms): 67 to 153 s each on one H100."]}